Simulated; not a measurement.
{"formula": "Fe6NiPd5", "space_group": "Immm", "property": "orbital make-up of the electronic states", "method": {"name": "r²SCAN, with Löwdin's projections of the states", "program": "our DFT code", "known_error": "In our tests on 61 crystals, our DFT code and VASP agreed within 0.05 eV on a centre and 1 point on a share nine times in ten, but another choice of orbitals often changes a share by 10 to 60% of itself, and typically moves a centre by 0.1 eV, or by 0.3 for an early metal's d and 0.7 for a metal's p."}, "notes": ["Our DFT code projects the states on free atoms' orbitals, made orthogonal by Löwdin's method, and our own script averages over energy, so counts and shares are approximate.", "A shell's centre is the mean energy of the middle 80% of its filled states, over all its element's atoms, and its marks are the means around their 10% and 90% points. Its count includes its share of the bonds, so a formally empty shell has one too.", "Energies are from the Fermi level, and states are counted down to −12 eV. A shell may have gaps between its marks, so its centre is a mean and needn't be a level. Weight in a distant band can pull a mark far out, and the centre too.", "Densities of states are of both spins, and are converged to about 5%, except beside narrow peaks and in dips. Those at the Fermi level are averaged over about 0.1 eV, so beside a steep edge they take in its tail.", "The rest of the states lies in shells that aren't named, such as most elements' outer s, or in no orbital, as between the atoms. Most metals' empty p shells aren't projected on, so their neighbours' counts and shares take in part of that weight.", "The remaining notes are on the crystal's structure and ground state.", "r²SCAN puts the magnetic metals Cr, Fe and Co too low in energy beside many of their compounds, so one that has been made can seem unstable, most of all where that element is among its competing phases.", "r²SCAN can give a metal moments that are too large, or that the real one lacks, and can choose the wrong order."], "structure": {"cell": {"a": 3.771, "b": 7.458, "c": 11.333}, "sites": [["Fe", "4g", 0, 0.2448, 0], ["Fe", "8l", 0, 0.2534, 0.3368], ["Ni", "2b", 0, 0.5, 0.5], ["Pd", "2c", 0.5, 0.5, 0], ["Pd", "4i", 0, 0, 0.1621], ["Pd", "4j", 0.5, 0, 0.3321]], "relaxed_in": "r²SCAN", "starting_structure": "a calculated one from the Alexandria database"}, "values": {"filled_shells": {"Fe 3d": {"electrons_per_atom": 6.6, "centre_eV": -3.14, "lower_mark_eV": -5.2, "upper_mark_eV": -0.8}, "Ni 3d": {"electrons_per_atom": 8.8, "centre_eV": -2.18, "lower_mark_eV": -4.1, "upper_mark_eV": -1.1}, "Pd 4d": {"electrons_per_atom": 9.3, "centre_eV": -3.59, "lower_mark_eV": -5.5, "upper_mark_eV": -1.6}}, "states_at_the_fermi_level_per_eV_per_atom": 0.59, "mean_states_per_eV_per_atom_in_ranges_from_the_fermi_level": {"−1.5 to 0 eV": 0.86, "−0.3 to 0 eV": 0.66, "0 to 0.3 eV": 0.55, "0 to 1.5 eV": 0.81}, "shares_at_the_fermi_level_percent": {"Fe 3d": 61, "Pd 4d": 12, "Ni 3d": 5, "the rest": 22}, "states_at_the_fermi_level_per_eV_per_atom_of_its_element": {"Fe 3d": 0.72, "Ni 3d": 0.35, "Pd 4d": 0.17}}, "ground_state": {"method": "r²SCAN", "program": "our DFT code", "energy_above_hull_meV_per_atom": 21, "magnetic_order": "ferromagnetic"}, "notes_on_the_results": {"notes": ["Within 1.5 eV of the Fermi level the density of states, per eV and atom and averaged over about 0.1 eV, is highest (1.78) at the lower end of that range. Within 1.5 eV of the Fermi level it is lowest (0.52) at +0.30 eV."]}, "run_times": {"this_property": ["Our DFT code, r²SCAN single point with density of states (12 atoms, 11×11×11 k-mesh, 20×20×20 k-mesh for the density of states, spin-polarised): 4.8 min on 16 vCPUs (AMD EPYC)."]}}